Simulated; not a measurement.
{"formula": "Dy2Ti2O7", "space_group": "Fd-3m", "property": "lattice thermal conductivity", "of": {"temperature_K": 600}, "method": {"name": "the phonons' Boltzmann equation with three-phonon, four-phonon and isotope scattering, and wave-like tunnelling between branches, on forces from r²SCAN", "program": "Our DFT code, phono3py 4.13 and FourPhonon 1.3, with our own scripts for the force constants", "known_error": "In our tests near 300 K, some in PBEsol, crystals that were too anharmonic for this method or had imaginary modes came out at 0.3 to 4 times the measured value."}, "notes": ["The crystal is taken as perfectly ordered, and any mixing of its elements on one kind of site, as in a solid solution, would usually lower the conductivity, and greatly if their masses differ widely.", "Wavevectors q are in the reciprocal axes of the conventional cell.", "Our tests of these vibrations against measurement had no crystal with a partly filled 4f shell in the core.", "The remaining notes are on the crystal's structure and ground state.", "A real form can lie above another if it is made at high pressure or temperature. DFT can also misrank two forms, as r²SCAN puts rutile above anatase, and hcp Co above bcc.", "Dy is calculated as trivalent, with its 4f electrons held in the core, so their moment and levels are left out. Its PAW file is pslibrary's, regenerated with an added f projector that was set by agreement with VASP.", "The gap in r²SCAN is usually too narrow, but the 4f levels that are left out, above all Pr's and Tb's, can really lie inside a wide gap, and make the real one narrower still."], "caution": "Some of these results are doubtful; see the notes after them.", "structure": {"origin_choice": 2, "cell": {"a": 10.085}, "sites": [["Dy", "16c", 0, 0, 0], ["Ti", "16d", 0.5, 0.5, 0.5], ["O", "8a", 0.125, 0.125, 0.125], ["O", "48f", 0.4199, 0.125, 0.125]], "relaxed_in": "r²SCAN", "starting_structure": "a calculated one from the Materials Project"}, "values": {"conductivity_W_per_m_K": null}, "ground_state": {"method": "r²SCAN", "program": "our DFT code", "energy_above_hull_meV_per_atom": 14, "magnetic_order_without_4f_moments": "none"}, "notes_on_the_results": {"notes": ["The conductivity isn't settled, since at 600 K the calculated widths of its phonons are on average 43.0% of their frequencies, counting none as over 100%, and we trust this perturbation theory only up to 8%. Without four-phonon scattering, whose calculated rates are unsure once they are so high, the mean width would be 24.6%. The fitted force constants give no imaginary phonon.", "The solution itself came to 1.58 W/(m K), as a mean over directions. That and the figures below may be far off, and count as no values. In our tests, crystals that were too anharmonic mostly came out at 0.4 to 0.9 times their measured conductivities, but CuI at 4 times. The force constants were fitted to the forces in 32 randomly displaced supercells, with Born charges found by perturbation theory in our DFT code with r²SCAN.", "The heat capacity is 3.31 MJ/(m³ K). In displacements as large as classical thermal motion's, the cubic forces are 19% of the harmonic ones. The strongest bonds set that figure, which says little of a loosely held atom. Over all the modes, most of which carry little heat, the phonons' widths are on average 43.0% of their frequencies, and would be 24.6% without four-phonon scattering. Four-phonon collisions make 38% of the scattering of those that carry the heat.", "Half of the heat is carried by phonons below 172 cm⁻¹, and nine tenths below 469, in a spectrum that reaches 808. Half is carried by free paths of over 0.21 nm, in modes that hold 6.1% of the heat capacity. Half is carried by phonons that are faster than 3.0 km/s, and half by those that live longer than 0.07 ps. These medians follow whichever modes still carry the heat, so more scattering can raise them.", "By frequency, in steps of 100 cm⁻¹ from zero, the shares of the heat are 18, 42, 10, 12, 11 and 4%, with 4% above 600. By branch, counted from the lowest at each wavevector, the first 6 carry 0, 2, 2, 2, 4 and 5%, and the other 60 together 84%.", "These are the 8 modes with the largest shares of the heat on this mesh of 343 wavevectors, each with its number of equivalent wavevectors, its frequency, speed and lifetime, and their joint share: branch 6 at q = (1/7, 1/7, 1/7), ×8, 52 cm⁻¹, 5.1 km/s, 0.38 ps, 3.4%; branch 17 at q = (2/7, 2/7, 0), ×12, 173 cm⁻¹, 8.3 km/s, 0.10 ps, 2.0%; branch 3 at q = (1/7, 1/7, 1/7), ×8, 31 cm⁻¹, 3.1 km/s, 0.55 ps, 1.8%; branch 2 at q = (1/7, 1/7, 1/7), ×8, 31 cm⁻¹, 3.1 km/s, 0.55 ps, 1.8%; branch 12 at q = (5/7, 1/7, 1/7), ×24, 124 cm⁻¹, 4.7 km/s, 0.12 ps, 1.6%; branch 5 at q = (3/7, 1/7, 1/7), ×24, 50 cm⁻¹, 1.8 km/s, 0.67 ps, 1.6%; branch 17 at q = (3/7, 1/7, 1/7), ×24, 173 cm⁻¹, 5.4 km/s, 0.09 ps, 1.6%; branch 6 at q = (2/7, 0, 0), ×6, 59 cm⁻¹, 4.3 km/s, 0.35 ps, 1.5%. The modes nearest Γ also stand for the longer waves that the mesh misses, so their shares, and those of the lowest frequencies, depend on the mesh. The four-phonon rates are sampled at random, so the lifetime and share of a mode that is scattered mostly that way can be far off.", "It would be 12% higher without four-phonon scattering, the same with one isotope of each element, and the same by relaxation times. Tunnelling between modes gives 87% of it, or 1.4 W/(m K), which is left out of the shares of the heat above. In grains of 100 nm, whose walls scatter every phonon, it is 1.58 W/(m K), or 100% as much. That includes 1.4 W/(m K) of tunnelling, which was calculated again with the walls' scattering added to the modes' widths. Of the heat in those grains, tunnelling aside, half is carried below 172 cm⁻¹ and nine tenths below 469, and the lowest three branches carry 5%. Tunnelling isn't calculated again for the mean values without four-phonon scattering and with one isotope of each element, but is held at 1.4 W/(m K).", "By the fitted force constants, the lowest optical mode at Γ is 23 cm⁻¹, with 96% of its kinetic energy on Dy; and the lowest mode of the waves that double the cell, at L, is 26 cm⁻¹, moving the atoms mostly across the wavevector, with 100% of its kinetic energy on Dy. Under 40 cm⁻¹ the fit can be off by tens of cm⁻¹, and can hide a weak instability. A mode can be low because its atoms are heavy, so these shares needn't show which atom is held most loosely.", "At 600 K its phonons are strongly damped. Heat then also shifts their frequencies, which is left out, and can change the value by a third or more. The 4f levels of Dy, which scatter phonons and hold heat in a real crystal, are left out.", "A separate calculation of its harmonic spectrum, by frozen waves, found no imaginary mode at its own wavevectors.", "The remaining notes are on the crystal's structure and ground state.", "The crystal lies 14 meV per atom above another structure of this formula, one from the Materials Project in space group P2_1."]}, "run_times": {"this_property": ["Drawing of randomly displaced supercells: 1 s on 4 vCPUs (AMD EPYC).", "Our DFT code, r²SCAN single point, 24 runs: from 8 s (110 atoms, 2 k-points) to 29 s (110 atoms, 2×2×2 k-mesh) on 16 vCPUs (AMD EPYC), summing to 5.9 min.", "Our DFT code, r²SCAN single point, 12 runs: from 17 s (66 atoms, 4 k-points) to 25 s (88 atoms, 2 k-points) on 4 vCPUs (AMD EPYC), summing to 4.2 min.", "Our DFT code, r²SCAN DFPT permittivity and Born charges with their ground state (22 atoms, 4×4×4 k-mesh, 6×6×6 k-mesh for the field's response in a reduced basis): 2.7 min on 16 vCPUs (AMD EPYC).", "phono3py and FourPhonon, phonon Boltzmann transport with three-phonon scattering and randomly sampled four-phonon processes, after a fit of force constants to given forces (22 atoms, 343 three-phonon q-points): 71 s on 16 vCPUs (AMD EPYC).", "Together these used 2.9 vCPU-hours."]}}